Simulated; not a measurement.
{"property": "adsorption energy", "adsorbate": "C4F6", "adsorbate_name": "hexafluorobutadiene", "adsorbate_formula": "C4F6", "surface": "bare monoclinic ZrO₂(-111)", "series": ["Adsorption of the fluorocarbons on bare monoclinic ZrO₂(-111), changing the carbon frame", "Adsorption of C4F6 on bare oxides, changing the oxide", "Adsorption of C4F6 on monoclinic ZrO₂(-111), changing how the surface is ended"], "definition": "The energy of the slab with one adsorbate, less those of the relaxed clean slab and the free adsorbate, so that a negative one means binding. It has no zero-point, thermal or spin–orbit term.", "method": "Plane-wave PAW DFT, with a dipole correction and Gaussian smearing of 0.01 eV, extrapolated to none. r²SCAN+rVV10 relaxed the slabs at a cutoff of 570 eV with the Γ point. rev-vdW-DF2, RPBE-D3, HSE06-D3 and ωB97M-V are self-consistent single points on those structures, at 510 eV (570 for ωB97M-V). D3 is the dftd3 library's, with zero damping for RPBE and Becke–Johnson damping for HSE06. The free adsorbate is in a box, at Γ, relaxed from a conformer that the learned potential OrbMol chose. The DFT code's cutoffs are the middle of a smooth edge, and its single points have its search for lower electronic states. The slab's runs have no spin, and that with the adsorbate was tested for a magnetic state.", "slab": "The slab was cut from the bulk crystal, with 3 trilayers, of which the lowest is held. Its back is bare and relaxed. Its cell has 72 O and 36 Zr, and one adsorbate on one side, which is 0.75 per nm².", "search": "The learned potential PET-MAD with D3 and another learned potential proposed poses from 240 starts and 64 further moves. DFT took a few steps in 13 trials, and went on to relax 4. The search was for the whole molecule, and didn't look for its reactions, whose products may lie much lower. Starts were put in contact, so a barrier may lie between the gas and a structure here.", "known_errors": "Against 25 measured energies of small molecules on bare MgO, TiO₂ and ZnO, r²SCAN+rVV10 passed our check. It missed them by 0.12 eV on average (20% of their mean), always binding too strongly, and changes between like cases by 0.08 eV (23%). The other methods' errors in the energies were 9% in rev-vdW-DF2, 17% in RPBE-D3, 24% in HSE06-D3 and 19% in ωB97M-V. None of those adsorbates had F, so this case counts as unchecked. In 76 adsorptions of molecules on silicon and, less often, its oxide and nitride, mostly weak ones, the mean differences from our values corrected to CCSD(T) were 8% (0.05 eV) for r²SCAN+rVV10, 10% for rev-vdW-DF2, 12% for ωB97M-V, 15% for RPBE-D3 and 17% for HSE06-D3. In 70 random cases, two searches that were at least as thorough as this one differed by over 0.05 eV in five (by up to 1.2 eV, or about 50%), and in a sixth only one of them found a minimum with the molecule whole. So a lower structure is missed in a few per cent or more. In 25 cases, 1.3 to 2 times the area moved the energy by 0.02 eV on average (1%), and 0.19 at most. In 27 cases on nine crystalline faces, a slab half as thick again moved it by 0.01 eV on average (1%) and 0.08 at most, but on rutile TiO₂(110) the thickness moved it by up to 0.3 eV (12%).", "adsorption_energy_eV": {"r²SCAN+rVV10": -1.93, "rev-vdW-DF2": -1.46, "RPBE-D3": -0.88, "HSE06-D3": -1.71, "ωB97M-V": -2.04}, "agreement": "The 5 functionals agree on the sign. They span 1.16 eV, or 60% of r²SCAN+rVV10's value.", "lower_product_from_another_start": {"about": "So in r²SCAN+rVV10 the whole adsorbate is at best metastable. The barrier to this wasn't calculated and may be high, and other products may lie lower.", "binding": "It is split into C4F4 (bonded to the surface's O and Zr) and 2 × F (bonded to the surface's Zr). Within the adsorbate 2 C–F bonds opened.", "energy_from_the_same_zero_eV": {"r²SCAN+rVV10": -4.17, "rev-vdW-DF2": -3.47, "RPBE-D3": -2.83, "HSE06-D3": -3.85, "ωB97M-V": -4.21}}, "log10_of_the_desorption_rate_per_s": {"about": "Only an estimate, which takes the binding energy for the barrier. Its prefactor of 1e16 per second is assumed, and could be off by two or three powers of ten. Each 0.1 eV of error in the energy is about another, and r²SCAN+rVV10 mostly binds too strongly, so the true rate is probably higher, and may lie outside the range. A reaction may come first.", "150 °C": {"r²SCAN+rVV10": -7, "range_over_the_functionals": [-8, 6]}, "300 °C": {"r²SCAN+rVV10": -1, "range_over_the_functionals": [-2, 8]}}, "in_r²SCAN+rVV10": {"geometry": {"about": "A bond here is a distance within 0.4 Å of the sum of two covalent radii, or 0.3 Å with H.", "binding": "1 of its C is bonded to 1 O of the surface; 1 of its C is bonded to 1 Zr of the surface; 3 of its F are each bonded to 1 Zr of the surface.", "bonds_to_the_surface": {"adsorbate C (which had bonds to 1 C and 2 F) to surface O (which had bonds to 2 Zr)": {"ang": [1.33], "bond_index_ICOBI": [1.1]}, "adsorbate C (which had bonds to 2 C and 1 F) to surface Zr (which had bonds to 6 O)": {"ang": [2.46], "bond_index_ICOBI": [0.46]}, "adsorbate F (which had bonds to 1 C) to surface Zr (which had bonds to 6 O)": {"ang": [2.51, 2.56, 2.71], "bond_index_ICOBI": [0.15, 0.14, 0.09]}}, "height_of_its_lowest_C_over_the_outermost_O_ang": 0.83, "its_most_changed_bonds_free_and_adsorbed_ang": {"C–C": [[1.333, 1.521], [1.437, 1.433], [1.333, 1.333]], "C–F": [[1.349, 1.488], [1.312, 1.444], [1.349, 1.412], [1.308, 1.358]]}, "largest_move_in_the_slab_but_for_H_ang": {"O": 0.34}, "shortest_distance_to_its_periodic_images_ang": 8.43}, "parts_of_the_energy_eV": {"straining_the_slab": 2.11, "straining_the_adsorbate": 3.74, "joining_the_two_in_those_shapes": -7.78}, "rVV10's_term_within_the_whole_eV": -0.54, "bader_charges_e": {"net_on_the_adsorbate's_atoms": -0.19, "at_its_closest_bonds_before_and_after": {"adsorbate C (which had bonds to 1 C and 2 F)": [1.26, 1.75], "surface O (which had bonds to 2 Zr)": [-1.21, -1.3], "adsorbate C (which had bonds to 2 C and 1 F)": [0.72, 0.21], "adsorbate F (which had bonds to 1 C)": [-0.65, -0.65]}}, "dipole_of_the_free_adsorbate_debye": 1.0, "shift_of_the_vacuum_level_on_adsorption_eV": 0.23, "other_relaxed_structures": [{"binding": "1 of its C is bonded to 1 O of the surface; 1 of its C is bonded to 1 Zr of the surface; 2 of its F are each bonded to 1 Zr of the surface.", "closest_bonds": ["adsorbate C (which had bonds to 1 C and 2 F) to surface O (which had bonds to 2 Zr), 1.30 Å", "adsorbate C (which had bonds to 2 C and 1 F) to surface Zr (which had bonds to 6 O), 2.42 Å"], "energy_from_the_same_zero_eV": -1.79}, {"binding": "2 of its F are each bonded to 1 Zr of the surface; 1 of its C is bonded to 1 O of the surface.", "closest_bonds": ["adsorbate F (which had bonds to 1 C) to surface Zr (which had bonds to 6 O), 2.21 Å", "adsorbate C (which had bonds to 1 C and 2 F) to surface O (which had bonds to 2 Zr), 1.36 Å"], "energy_from_the_same_zero_eV": -1.38}], "structure": {"about": "In Å, from the slab's nearest atom, with z along the outward normal.", "cell_ang": [[11.97, 0.0, 0.0], [-4.981, 11.115, 0.0], [0.0, 0.0, 30.0]], "adsorbate": ["F 0.50 0.11 2.14", "C 0.30 0.82 1.00", "F -0.93 1.54 1.24", "C 1.40 1.85 0.76", "F 2.62 1.02 0.89", "C 1.49 2.99 1.62", "F 2.10 4.10 0.99", "C 1.04 3.28 2.84", "F 1.08 4.47 3.37", "F 0.47 2.41 3.63"], "nearest_atoms_of_the_slab": ["O 0.00 0.00 0.00", "Zr 1.49 2.99 -1.41", "Zr 3.96 0.56 -1.19", "Zr -1.84 0.85 -1.05", "O 3.57 2.61 -0.91", "O 2.78 -1.13 -0.62", "O -0.53 2.41 -1.32", "O 0.32 4.78 -1.20", "O -2.91 2.71 -0.56", "O 1.91 0.96 -2.02", "O 3.47 6.44 -0.56", "Zr 4.58 4.52 -1.03", "O 2.67 4.62 -2.21", "Zr 1.02 -1.02 -1.68", "Zr 1.58 6.47 -1.52", "O 0.49 7.29 -0.08", "O -2.94 -1.05 -0.59", "Zr -1.68 4.23 -1.30", "O -0.83 -0.12 -2.51", "O 5.25 -1.22 -0.93"]}}, "orbital_levels_from_the_vacuum_eV": {"about": "A thin slab's edges differ from a thick crystal's, and may be those of either face. An empty level within 1.2 eV of the vacuum is left out.", "r²SCAN+rVV10": {"clean_slab_over_the_whole_zone": {"highest_filled": -6.85, "lowest_empty": -2.74}, "free_adsorbate": {"highest_filled": -6.39, "lowest_empty": -1.8}, "with_the_adsorbate_on_the_mesh": {"highest_filled": -6.44, "lowest_empty": -2.93, "shares_of_those_on_the_adsorbate": [0.8, 0.01]}}, "HSE06": {"clean_slab_over_the_whole_zone": {"highest_filled": -7.54, "lowest_empty": -2.34}, "free_adsorbate": {"highest_filled": -7.12, "lowest_empty": -1.49}, "with_the_adsorbate_on_the_mesh": {"highest_filled": -7.1, "lowest_empty": -2.57, "shares_of_those_on_the_adsorbate": [0.8, 0.01]}}}, "runs_below": "They are those on the slab with its adsorbate, and any that ran out of memory. The references' had like inputs, and are left out with their warnings. The first steps were stopped after six on purpose, which the DFT code can call a failure.", "run_times": ["relaxations with a learned potential, and not DFT (118 atoms): 18 s on one shared H100.", "search for poses with the learned potential PET-MAD-S 1.6.0 and D3 (118 atoms): 1,103 s on 16 vCPUs (AMD EPYC).", "r²SCAN+rVV10 first steps from several poses in the DFT code, 4 runs (118 atoms): 263 to 759 s each on 8 vCPUs (AMD EPYC, Intel Xeon).", "r²SCAN+rVV10 relaxation, 4 runs (118 atoms): 155 to 460 s each on 8 vCPUs (AMD EPYC).", "r²SCAN+rVV10 single point, 4 runs (118 atoms): 345 to 669 s each on 8 vCPUs (AMD EPYC).", "rev-vdW-DF2 and RPBE single points, 2 runs (118 atoms): 57 to 66 s each on 8 vCPUs (AMD EPYC).", "HSE06 single point, 2 runs (118 atoms): 15 to 18 s each on one H200.", "ωB97M-V single point, 2 runs (118 atoms): 31 to 35 s each on one H200."]}